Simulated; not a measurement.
{"formula": "PdTeSe3", "space_group": "P-1", "property": "band gap under pressure", "method": {"name": "r²SCAN+rVV10, from cells of slightly less and more volume with the shape and atoms relaxed, at 0 K", "program": "dft", "known_error": "In our tests of r²SCAN on nine mostly stiff crystals without moments, the gap's dE/d ln V was on average 1.0 eV from the measured one and its dE/dP 7 meV per GPa, though a soft crystal's error per GPa can be many times that."}, "notes": ["The slopes leave out spin–orbit coupling, which can change them.", "The remaining notes are on the crystal's structure and ground state.", "Without spin–orbit coupling, a narrow gap in r²SCAN+rVV10 of a compound of Sb, Te, Hg or Tl can be too wide as well as too narrow."], "values": {"gap_slope_with_pressure_meV_per_GPa": 69.3, "gap_slope_with_log_volume_eV": -1.51, "least_direct_gap_slope_with_log_volume_eV": -1.78, "hydrostatic_bulk_modulus_GPa": 21.7}, "structure": {"cell": {"a": 5.864, "b": 6.692, "c": 6.877, "alpha": 90.09, "beta": 85.24, "gamma": 86.63}, "sites": [["Pd", "1a", 0, 0, 0], ["Pd", "1b", 0, 0, 0.5], ["Te", "2i", 0.2071, 0.4749, 0.2357], ["Se", "2i", 0.1191, 0.2409, 0.7334], ["Se", "2i", 0.1341, 0.7525, 0.7347], ["Se", "2i", 0.3771, 0.0056, 0.146]], "relaxed_in": "r²SCAN+rVV10", "starting_structure": "a calculated one from the Alexandria database"}, "ground_state": {"method": "r²SCAN+rVV10", "program": "dft", "energy_above_hull_meV_per_atom": 69, "band_gap_eV": 0.15, "band_gap_with_spin_orbit_eV": 0.16, "magnetic_order": "none"}, "notes_on_the_results": {"notes": ["With 1% less and more volume (steps of 0.01 in ln V), and the shape and atoms relaxed, the pressure changes by +0.22 and −0.21 GPa, which is a bulk modulus of 21.7 GPa. Each 1% of volume changes a by 0.46%, b by 0.12% and c by 0.40%, and the angles too.", "The r²SCAN+rVV10 gap changes by +16 meV when squeezed and by −14 meV when stretched, so dE/d ln V is −1.51 eV and dE/dP is 69.3 meV per GPa.", "The least direct gap changes by +19 meV when squeezed and by −17 meV when stretched, so its dE/d ln V is −1.78 eV and its dE/dP is 81.8 meV per GPa."]}, "run_times": {"this_property": ["r²SCAN+rVV10 relaxation in a fixed cell, 11 runs (10 atoms, 160 k-points): from 10 s (1 step) to 50 s (6 steps) on 16 vCPUs (AMD EPYC), summing to 5.4 min.", "r²SCAN+rVV10 single point with band energies, 3 runs (10 atoms, bands at 252 k-points): from 15 s (96 k-points) to 22 s (90 k-points) on 16 vCPUs (AMD EPYC), summing to 52 s.", "Together these used 1.7 vCPU-hours."]}}